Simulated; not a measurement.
{"formula": "Ba2PrInSe5", "space_group": "Cmc2_1", "property": "refractive index and optical absorption", "method": {"name": "r²SCAN+rVV10 by independent particles, moved to HSE06's gap, without excitons, local fields, phonons or spin–orbit coupling", "program": "our DFT code"}, "notes": ["The 4f electrons of Pr are held in the core, so every transition from or to them is missing, and the real crystal can absorb light below these onsets.", "Spin–orbit coupling, which is left out, may lower the onsets.", "The onsets share the error of HSE06's gap. In our tests on six semiconductors with 4f electrons in the core, HSE06's gap was narrower than the measured one, mostly an edge of absorption, by 0.35 eV on average and by up to 0.6.", "The remaining notes are on the crystal's structure and ground state.", "Pr is calculated as trivalent, with its 4f electrons held in the core, so their moment and levels are left out. Its PAW file is pslibrary's, regenerated with an added f projector that was set by agreement with VASP.", "The gap in r²SCAN+rVV10 is typically 20 to 30% too narrow, by our tests."], "caution": "Some of these results are doubtful; see the notes after them.", "structure": {"cell": {"a": 4.341, "b": 19.041, "c": 13.333}, "sites": [["Ba", "4a", 0, 0.1152, 0], ["Ba", "4a", 0, 0.1295, 0.3667], ["Pr", "4a", 0, 0.2112, 0.6645], ["In", "4a", 0, 0.4493, 0.2454], ["Se", "4a", 0, 0.0462, 0.6336], ["Se", "4a", 0, 0.2906, 0.0166], ["Se", "4a", 0, 0.3162, 0.3185], ["Se", "4a", 0, 0.3611, 0.6811], ["Se", "4a", 0, 0.4946, 0.9174]], "relaxed_in": "r²SCAN+rVV10", "starting_structure": "a calculated one from the Open Quantum Materials Database"}, "values": {"refractive_index_at_long_wavelengths": 2.5, "electronic_permittivity": 6.23, "refractive_index_at_589_nm": 2.77, "refractive_index_at_589_nm_by_polarisation": {"along a": 2.84, "along b": 2.67, "along c": 2.81}, "birefringence_at_long_wavelengths": 0.073, "birefringence_at_589_nm": 0.167, "abbe_number": null, "onset_of_direct_absorption_at_1_per_μm_eV": 2.06, "onset_above_band_gap_eV": 0.16, "onset_of_direct_absorption_at_10_per_μm_eV": 3.28, "direct_absorption_at_589_nm_per_μm": 1.5, "efficiency_of_an_ideal_solar_cell_0.5_μm_thick_by_direct_absorption_percent": 20.3}, "ground_state": {"method": "r²SCAN+rVV10", "program": "our DFT code", "energy_above_hull_meV_per_atom": 0, "magnetic_order_without_4f_moments": "none"}, "notes_on_the_results": {"notes": ["Every transition is moved up by 0.45 eV, which makes the least direct gap 1.90 eV, as in HSE06. That is also its band gap.", "The transition across r²SCAN+rVV10's least direct gap, at Γ, is allowed: its Kane energy 2|p|²/m is 1.11 eV, as a mean over polarisations (0.00 along a, 3.3 along b and 0.00 along c). Another strong transition lies only 0.15 eV higher, and isn't counted.", "Some polarisation reaches 1 per μm at 1.94 eV, and at 2.09 eV all of them do, a spread of 0.15 eV. By axis, it is first reached at 2.09 eV along a, 1.94 eV along b and 2.09 eV along c.", "Up to 9 eV, the mean ε₂, smoothed, has a peak of 9.2 at 6.6 eV.", "Light of 589 nm lies above the direct gap, so the index there is the real part of a complex one, which we haven't tested and which can change fast with the wavelength. The mean index rises by 0.1205 from 656 to 486 nm, for an Abbe number of 14.7, which doesn't count, since the crystal absorbs at or near those wavelengths.", "Sunlight (AM1.5G) offers 16.9 mA/cm² above the band gap of 1.90 eV, of which a film 500 nm thick on a mirror, with no reflection at its front, absorbs 13.8. With only the radiative loss of a perfect absorber with that gap, a film's efficiency would be 20.3%."], "on_the_method": {"known_error": "We have no test with 4f electrons held in the core, and in our tests on 54 other crystals with direct gaps over 1.2 eV, it missed the refractive index measured below the gap by 3% on average."}}, "run_times": {"this_property": ["Our DFT code, HSE06 single point with band energies (18 atoms, 24 k-points, bands at 2 k-points): 3.9 min on 32 vCPUs (AMD EPYC).", "Our DFT code, r²SCAN+rVV10 single point with independent-particle optics, 2 runs (18 atoms, 40 k-points): 2.2 min (1 k-point for the optics, 59 empty bands) and 29 min (126 empty bands) on 4 vCPUs (AMD EPYC).", "Together these used 4.2 vCPU-hours."]}}